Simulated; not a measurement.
{"formula": "V2Co3Ga", "space_group": "Cmmm", "property": "Bader charges", "method": {"name": "r²SCAN, with Bader's analysis of the density", "program": "our DFT code", "known_error": "In our tests on over 100 crystals, our DFT code's and VASP's mean charges of an element differed by 0.01 e in the median, and by about 0.3 e at most, in perchlorates, where our DFT code's match a calculation with all the electrons."}, "notes": ["A Bader charge is not an oxidation state: in a salt it's usually smaller, and in an alloy it also counts how the atoms share the space.", "Our own script averages the atoms' charges, and gives any maximum of the density on a bond between two like atoms of a non-metal or metalloid to those atoms.", "Electrons between the atoms, as in an electride, count as an atom's unless the density has a maximum there.", "The remaining notes are on the crystal's structure and ground state.", "r²SCAN puts the magnetic metals Cr, Fe and Co too low in energy beside many of their compounds, so one that has been made can seem unstable, most of all where that element is among its competing phases.", "r²SCAN can give a metal moments that are too large, or that the real one lacks, and can choose the wrong order."], "caution": "The crystal's structure or ground state is in some doubt; see the notes after the results.", "structure": {"cell": {"a": 4.111, "b": 12.053, "c": 2.904}, "sites": [["V", "4i", 0, 0.3357, 0], ["Co", "2c", 0.5, 0, 0.5], ["Co", "4j", 0, 0.1748, 0.5], ["Ga", "2a", 0, 0, 0]], "relaxed_in": "r²SCAN", "starting_structure": "a calculated one from the Alexandria database"}, "values": {"mean_charges_e": {"V": 0.99, "Co": -0.69, "Ga": 0.08}, "mean_basin_volumes_Å3": {"V": 9.7, "Co": 13.3, "Ga": 12.7}}, "ground_state": {"method": "r²SCAN", "program": "our DFT code", "energy_above_hull_meV_per_atom": 66, "magnetic_order": "antiferromagnetic", "kind_of_order_is_decided_in_this_method": false}, "notes_on_the_results": {"notes": ["The remaining notes are on the crystal's structure and ground state.", "The magnetic order is undecided, since the lowest states are too close to rank with confidence."]}, "run_times": {"this_property": ["Our DFT code, r²SCAN single point with Bader charges (12 atoms, 594 k-points, spin-polarised): 35 s on 16 vCPUs (Intel Xeon)."]}}